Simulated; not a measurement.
{"formula": "Cs2AgCl5", "space_group": "I4mm", "property": "orbital make-up of the electronic states", "method": {"name": "r²SCAN+rVV10, with Löwdin's projections of the states", "program": "our DFT code", "known_error": "In our tests on 61 crystals, our DFT code and VASP agreed within 0.05 eV on a centre and 1 point on a share nine times in ten, but another choice of orbitals often changes a share by 10 to 60% of itself, and typically moves a centre by 0.1 eV, or by 0.3 for an early metal's d and 0.7 for a metal's p."}, "notes": ["Our DFT code projects the states on free atoms' orbitals, made orthogonal by Löwdin's method, and our own script averages over energy, so counts and shares are approximate.", "A shell's centre is the mean energy of the middle 80% of its filled states, over all its element's atoms, and its marks are the means around their 10% and 90% points. Its count includes its share of the bonds, so a formally empty shell has one too.", "Energies are from the valence-band top, and states are counted down to −12 eV, or −17 for Cs 5p and Cl 3p. A shell may have gaps between its marks, so its centre is a mean and needn't be a level. Weight in a distant band can pull a mark far out, and the centre too.", "The shares of the highest filled and the lowest empty state are means over any states that are degenerate with them. Those within 0.3 eV can differ, since a flatter band nearby can outweigh that state.", "The rest of the states lies in shells that aren't named, such as most elements' outer s, or in no orbital, as between the atoms. Most metals' empty p shells aren't projected on, so their neighbours' counts and shares take in part of that weight.", "The empty d shell of Cs isn't projected on, so the other atoms' shares take in part of that weight.", "These states are calculated without spin–orbit coupling, which would split Cs 5p."], "caution": "The crystal's structure or ground state is in some doubt; see the notes after the results.", "structure": {"cell": {"a": 7.214, "c": 9.885}, "sites": [["Cs", "4b", 0, 0.5, 0], ["Ag", "2a", 0, 0, 0.2306], ["Cl", "2a", 0, 0, 0.9488], ["Cl", "8c", 0.2297, 0.2297, 0.2536]], "relaxed_in": "r²SCAN+rVV10", "starting_structure": "a calculated one from the Alexandria database"}, "values": {"filled_shells": {"Cs 5p": {"electrons_per_atom": 6.0, "centre_eV": -6.55, "lower_mark_eV": -6.7, "upper_mark_eV": -6.1}, "Ag 4d": {"electrons_per_atom": 9.3, "centre_eV": -4.27, "lower_mark_eV": -5.4, "upper_mark_eV": -1.9}, "Cl 3p": {"electrons_per_atom": 5.5, "centre_eV": -1.83, "lower_mark_eV": -4.1, "upper_mark_eV": -0.5}}, "shares_within_0.3_eV_of_the_valence_band_top_percent": {"Cl 3p": 89, "Ag 4d": 9, "the rest": 2}, "shares_within_0.3_eV_of_the_conduction_band_bottom_percent": {"Cl 3p": 74, "Ag 4d": 24, "the rest": 2}, "shares_of_the_highest_filled_state_percent": {"Cl 3p": 88, "Ag 4d": 10, "the rest": 2}, "shares_of_the_lowest_empty_state_percent": {"Cl 3p": 75, "Ag 4d": 22, "the rest": 2}}, "ground_state": {"method": "r²SCAN+rVV10", "program": "our DFT code", "energy_above_hull_meV_per_atom": 59, "magnetic_order": "none"}, "notes_on_the_results": {"notes": ["The highest energy at which Cs 5p holds most of the states is −6.35 eV, and the next band begins 0.75 eV above that.", "The remaining notes are on the crystal's structure and ground state.", "At its size, the gap in r²SCAN+rVV10 is typically 20 to 40% too narrow, by our tests, and can be under half the real one."]}, "run_times": {"this_property": ["Our DFT code, r²SCAN+rVV10 single point with density of states (8 atoms, 6×6×6 k-mesh, 11×11×11 k-mesh for the density of states): 19 s on 16 vCPUs (AMD EPYC)."]}}